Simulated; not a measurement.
{"formula": "TmAuIn", "space_group": "P-62m", "property": "Mössbauer parameters", "of": {"nucleus": "197Au"}, "method": {"name": "r²SCAN", "program": "our DFT code", "known_error": "Those of linear gold(I) were 11 to 38% too small, and those of square-planar gold(III) up to 1.9 mm/s off, most of all where the measured one is near zero."}, "notes": ["Spin–orbit coupling is left out, which can move the gradients at and beside Au and In. In our tests it moved some heavy elements' by next to nothing, and Bi's in Bi₂Se₃ by over half.", "The line was fitted to shifts from −1.47 to +2.45 mm/s, so one outside that range may be further off.", "The remaining notes are on the crystal's structure and ground state.", "Tm is calculated as trivalent, with its 4f electrons held in the core, so their moment and levels are left out. Its PAW file is pslibrary's, regenerated with an added f projector that was set by agreement with VASP.", "The ground state's values with spin–orbit coupling are our DFT code's without it, plus the changes that VASP finds in r²SCAN, since our DFT code can't add it with our PAW files that hold 4f electrons in the core."], "caution": "The crystal's structure or ground state is in some doubt; see the notes after the results.", "structure": {"cell": {"a": 7.686, "c": 3.867}, "sites": [["Tm", "3f", 0.4022, 0, 0], ["Au", "1a", 0, 0, 0], ["Au", "2d", "1/3", "2/3", 0.5], ["In", "3g", 0.7358, 0, 0.5]], "relaxed_in": "r²SCAN", "starting_structure": "a calculated one from the Materials Project"}, "values": {"sites": {"Au1": {"isomer_shift_mm_per_s": null, "quadrupole_splitting_mm_per_s": 1.77, "Vzz_1e21_V_per_m2": 16.7, "asymmetry": 0, "Vzz_axis": "along c"}, "Au2": {"isomer_shift_mm_per_s": null, "quadrupole_splitting_mm_per_s": 2.03, "Vzz_1e21_V_per_m2": 19.2, "asymmetry": 0, "Vzz_axis": "along c"}}}, "ground_state": {"method": "r²SCAN", "program": "our DFT code", "energy_above_hull_meV_per_atom": 0, "magnetic_order_without_4f_moments": "none"}, "notes_on_the_results": {"notes": ["The parameters are for atoms at rest. Velocities are for the γ ray of 77.3 keV. The splitting has the sign of eQVzz, for the ground level's tabulated quadrupole moment Q of +547 mb (Stone, IAEA, INDC(NDS)-0833, 2021). A site's number counts its element's sites in the structure's order.", "At Au1 the isomer shift comes out as +4.47 mm/s.", "At Au2 the isomer shift comes out as +4.92 mm/s.", "By Löwdin's projections in our DFT code, Au1's d orbitals hold 9.54 electrons, and dxy + dx²−y² − (dxz + dyz)/2 − dz² is 0.00, with z along the axis of Vzz; Au2's d orbitals hold 9.53 electrons, and dxy + dx²−y² − (dxz + dyz)/2 − dz² is −0.02, with z along the axis of Vzz. These counts move charge from anions to cations, so they compare only between sites with like neighbours, and to about 0.03 electron. A positive imbalance makes Vzz more positive, but uneven p orbitals, which aren't counted, often outweigh it.", "The isomer shift is against a source in Pt, from the density at the nucleus by a straight line that is fitted to the measured shifts of 12 sites. It misses those by nearly a fifth of their range, so the shift isn't given as a value. Any hyperfine field from the 4f moments of Tm is left out.", "The remaining notes are on the crystal's structure and ground state.", "Learned potentials relaxed some other structures of this formula and put them higher, and DFT didn't calculate them, so one may still be lower."]}, "run_times": {"this_property": ["Our DFT code, r²SCAN single point with electric field gradients (9 atoms, 2,541 k-points): 2.3 min on 4 vCPUs (Intel Xeon).", "Our DFT code, r²SCAN single point with electric field gradients on a coarser k-mesh as a check (9 atoms, 1,377 k-points): 68 s on 4 vCPUs (Intel Xeon).", "Our DFT code, r²SCAN single point (9 atoms, 637 k-points): 41 s on 4 vCPUs (AMD EPYC).", "Together these used 16 vCPU-minutes."]}}